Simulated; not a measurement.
{"formula": "BaZn2As2", "space_group": "Pnma", "property": "relaxed structure and ground state", "method": {"name": "r²SCAN0", "program": "dft", "in_general": "The crystal is relaxed with density functional theory in a plane-wave PAW code, using r²SCAN0, a hybrid of r²SCAN with a quarter of exact exchange, with spin. DFT starts from a learned potential's guess (PET-MAD or PET-OMat) where that lies near the starting structure, and from the starting structure too where the guess goes far. A few collinear magnetic orders are tried wherever a moment survives, and the relaxation keeps the starting symmetry unless such an order lowers it. All this is at 0 K, for perfectly ordered crystals, without zero-point energy, spin–orbit coupling, a Hubbard U or long-range dispersion forces. Here r²SCAN relaxes each crystal first and searches its magnetic orders. r²SCAN0 then relaxes it again on a coarser k-mesh, and its energy is corrected to the usual mesh by the change that r²SCAN shows between the two. In HSE06, where we tested it, that leaves an error of about 2 meV per atom in an insulator, and up to 20 in a metal. Where both functionals give a crystal no moments and a gap of over 0.15 eV, and r²SCAN shows that the coarser mesh displaces its structure, that is corrected in the same way.", "caveats": ["r²SCAN0 is meant for wide gaps. In our tests, those that it put under 5 eV were 0.8 eV too wide on average."]}, "values": {"volume_Å3_per_atom": 23.08, "density_g_per_cm3": 6.01, "formation_energy_eV_per_atom": -0.922, "band_gap_eV": 1.6, "least_direct_gap_eV": 1.6, "magnetic_order": "none"}, "structure": {"cell": {"a": 10.022, "b": 4.24, "c": 10.861}, "sites": [["Ba", "4c", 0.247, 0.25, 0.3259], ["Zn", "4c", 0.0483, 0.25, 0.6161], ["Zn", "4c", 0.0981, 0.25, 0.0504], ["As", "4c", 0.3492, 0.25, 0.0395], ["As", "4c", 0.4794, 0.25, 0.6601]], "relaxed_in": "r²SCAN0", "starting_structure": "a measured one from the Crystallography Open Database", "before_relaxation": {"space_group": "Pnma", "cell": {"a": 10.01, "b": 4.246, "c": 10.91}, "sites": [["Ba", "4c", 0.2465, 0.25, 0.3248], ["Zn", "4c", 0.0498, 0.25, 0.6154], ["Zn", "4c", 0.0964, 0.25, 0.05], ["As", "4c", 0.348, 0.25, 0.0386], ["As", "4c", 0.4792, 0.25, 0.6618]]}}, "measured": ["Measured at an unlisted temperature: a = 10.010 Å, b = 4.246 Å and c = 10.910 Å (Zeitschrift für Naturforschung B 33, 151, 1978; COD 7221354). The relaxed volume is 0.5% smaller. In the measured cell, the relaxed fractional coordinates put every atom within 0.02 Å of its measured place."], "notes_on_the_results": {"notes": ["Relaxed BaZn₂As₂: space group Pnma, 20 atoms in the primitive cell, 23.08 Å³ per atom, 6.01 g/cm³", "Neighbours: Ba has 7 As at 3.27 to 3.59 Å and 3 Zn (1 at 3.34 and 2 at 3.58 Å) [2 more As at 4.25 to 4.31 Å]. Zn1 has 4 As (2 at 2.50, 1 at 2.53 and 1 at 2.62 Å) [ZnAs₄, with angles of 96, 114 and 116°]. Zn2 has 4 As (1 at 2.52, 2 at 2.55 and 1 at 2.58 Å) and 2 Zn at 3.09 Å [ZnAs₄ tetrahedron, angles 106 to 115°]. As1 has 4 Zn (2 at 2.50, 1 at 2.52 and 1 at 2.62 Å) and 3 Ba (1 at 3.27 and 2 at 3.29 Å). As2 has 4 Zn (1 at 2.53, 2 at 2.55 and 1 at 2.58 Å) and 4 Ba (2 at 3.47 and 2 at 3.59 Å).", "Formation energy: −0.922 eV per atom, from bcc Ba (space group Im-3m), hcp Zn (space group P6_3/mmc) and grey As (space group R-3m).", "Magnetism: no moments.", "r²SCAN had relaxed the crystal to 23.16 Å³ per atom.", "Band gap (r²SCAN0): 1.60 eV, direct, at Γ. On this structure r²SCAN's gap is 0.55 eV, and direct. r²SCAN0 is meant for wide gaps. In our tests, those that it put under 5 eV were 0.8 eV too wide on average."]}, "run_times": {"this_calculation": ["r²SCAN single point, 5 runs (20 atoms): from 17 s (20 k-points) to 45 s (96 k-points) on 4 vCPUs, summing to 2.6 min.", "r²SCAN relaxation (20 atoms, 40 k-points, 5 steps): 40 s on 16 vCPUs (Intel Xeon).", "r²SCAN0 relaxation (20 atoms, 20 k-points, 4 steps): 87 s on 16 vCPUs (AMD EPYC).", "r²SCAN single point with band energies (20 atoms, 60 k-points, bands at 84 k-points): 19 s on 16 vCPUs (AMD EPYC).", "r²SCAN single point with band energies, 3 runs (20 atoms, 60 k-points): from 23 s (bands at 6 k-points) to 26 s (bands at 9 k-points) on 4 vCPUs (AMD EPYC), summing to 73 s.", "r²SCAN0 single point (20 atoms, 32 k-points): 35 s on 32 vCPUs (Intel Xeon).", "Together these used 73 vCPU-minutes."]}}